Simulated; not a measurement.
{"formula": "SeO2", "space_group": "Pmc2_1", "property": "Bader charges", "method": {"name": "r²SCAN+rVV10, with Bader's analysis of the density", "program": "our DFT code", "known_error": "In our tests on over 100 crystals, our DFT code's and VASP's mean charges of an element differed by 0.01 e in the median, and by about 0.3 e at most, in perchlorates, where our DFT code's match a calculation with all the electrons."}, "notes": ["Sites are numbered by element in the order of the structure's list, and are given only where an element's atoms differ by 0.05 e or more.", "A Bader charge is not an oxidation state: in a salt it's usually smaller, and in an alloy it also counts how the atoms share the space.", "Our own script averages the atoms' charges, and gives any maximum of the density on a bond between two like atoms of a non-metal or metalloid to those atoms.", "The remaining notes are on the crystal's structure and ground state.", "A crystal with this formula and space group has been made, but this one began from another, predicted structure, and needn't have the same arrangement of atoms.", "The gap in r²SCAN+rVV10 is typically 20 to 30% too narrow, by our tests."], "caution": "The crystal's structure or ground state is in some doubt; see the notes after the results.", "structure": {"cell": {"a": 5.081, "b": 4.496, "c": 14.603}, "sites": [["Se", "2a", 0, -0.0423, 0], ["Se", "2a", 0, 0.5254, 0.2521], ["Se", "2b", 0.5, 0.0875, 0.8103], ["Se", "2b", 0.5, 0.335, 0.0629], ["O", "2a", 0, 0.1737, 0.2781], ["O", "2a", 0, 0.3976, 0.52], ["O", "2b", 0.5, -0.0574, 0.9124], ["O", "2b", 0.5, 0.5252, 0.6658], ["O", "4c", 0.249, 0.0593, 0.0831], ["O", "4c", 0.2502, 0.6367, 0.3327]], "relaxed_in": "r²SCAN+rVV10", "starting_structure": "a calculated one from the Alexandria database"}, "values": {"mean_charges_e": {"Se": 2.1, "O": -1.05}, "charges_of_unlike_sites_e": {"O1": -1.08, "O2": -1.08, "O3": -1.07, "O4": -1.09, "O5": -1.02, "O6": -1.02}, "mean_basin_volumes_Å3": {"Se": 14.0, "O": 13.8}}, "ground_state": {"method": "r²SCAN+rVV10", "program": "our DFT code", "energy_above_hull_meV_per_atom": 0, "magnetic_order": "none"}, "notes_on_the_results": {"notes": ["The remaining notes are on the crystal's structure and ground state.", "The crystal's relaxation moved far from the starting structure."]}, "run_times": {"this_property": ["Our DFT code, r²SCAN+rVV10 single point with Bader charges (24 atoms, 120 k-points): 22 s on 16 vCPUs (AMD EPYC)."]}}